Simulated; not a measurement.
{"formula": "Tm2Co3Si5", "space_group": "C2/c", "property": "orbital make-up of the electronic states", "method": {"name": "r²SCAN, with Löwdin's projections of the states", "program": "our DFT code", "known_error": "In our tests on 61 crystals, our DFT code and VASP agreed within 0.05 eV on a centre and 1 point on a share nine times in ten, but another choice of orbitals often changes a share by 10 to 60% of itself, and typically moves a centre by 0.1 eV, or by 0.3 for an early metal's d and 0.7 for a metal's p."}, "notes": ["Our DFT code projects the states on free atoms' orbitals, made orthogonal by Löwdin's method, and our own script averages over energy, so counts and shares are approximate.", "A shell's centre is the mean energy of the middle 80% of its filled states, over all its element's atoms, and its marks are the means around their 10% and 90% points. Its count includes its share of the bonds, so a formally empty shell has one too.", "Energies are from the Fermi level, and states are counted down to −12 eV, or −17 for Tm 5d and Si 3p. A shell may have gaps between its marks, so its centre is a mean and needn't be a level. Weight in a distant band can pull a mark far out, and the centre too.", "Densities of states are of both spins, and are converged to about 5%, except beside narrow peaks and in dips. Those at the Fermi level are averaged over about 0.1 eV, so beside a steep edge they take in its tail.", "The rest of the states lies in shells that aren't named, such as most elements' outer s, or in no orbital, as between the atoms. Most metals' empty p shells aren't projected on, so their neighbours' counts and shares take in part of that weight.", "The d shell of Tm is wide enough to take in part of the neighbours' states, so its weight in the filled states and at the Fermi level can be too high.", "The remaining notes are on the crystal's structure and ground state.", "Tm is calculated as trivalent, with its 4f electrons held in the core, so their moment and levels are left out. Its PAW file is pslibrary's, regenerated with an added f projector that was set by agreement with VASP.", "r²SCAN can give a metal moments that are too large, or that the real one lacks, and can choose the wrong order."], "caution": "The crystal's structure or ground state is in some doubt; see the notes after the results.", "values": {"filled_shells": {"Tm 5d": {"electrons_per_atom": 2.5, "centre_eV": -3.37, "lower_mark_eV": -8.7, "upper_mark_eV": -0.7}, "Co 3d": {"electrons_per_atom": 8.0, "centre_eV": -2.14, "lower_mark_eV": -4.1, "upper_mark_eV": -0.9}, "Si 3p": {"electrons_per_atom": 2.8, "centre_eV": -4.17, "lower_mark_eV": -8.5, "upper_mark_eV": -1.3}}, "states_at_the_fermi_level_per_eV_per_atom": 0.37, "mean_states_per_eV_per_atom_in_ranges_from_the_fermi_level": {"−1.5 to 0 eV": 0.69, "−0.3 to 0 eV": 0.36, "0 to 0.3 eV": 0.35, "0 to 1.5 eV": 0.32}, "shares_at_the_fermi_level_percent": {"Co 3d": 50, "Si 3p": 23, "Tm 5d": 19, "the rest": 8}, "states_at_the_fermi_level_per_eV_per_atom_of_its_element": {"Tm 5d": 0.35, "Co 3d": 0.61, "Si 3p": 0.17}}, "structure": {"cell": {"a": 10.591, "b": 11.284, "c": 5.427, "beta": 118.5}, "sites": [["Tm", "8f", 0.233, 0.1367, 0.235], ["Co", "4e", 0, 0.5037, 0.25], ["Co", "8f", 0.0988, 0.1387, 0.6274], ["Si", "4e", 0, 0.0121, 0.25], ["Si", "4e", 0, 0.2703, 0.25], ["Si", "4e", 0, 0.7138, 0.25], ["Si", "8f", 0.1638, 0.4014, 0.1657]], "relaxed_in": "r²SCAN", "starting_structure": "a calculated one from the Materials Project"}, "ground_state": {"method": "r²SCAN", "program": "our DFT code", "energy_above_hull_meV_per_atom": 0, "magnetic_order_without_4f_moments": "ferromagnetic", "kind_of_order_is_decided_in_this_method": false}, "notes_on_the_results": {"notes": ["Within 1.5 eV of the Fermi level the density of states, per eV and atom and averaged over about 0.1 eV, is highest (1.37) at the lower end of that range. Within 1.5 eV of the Fermi level it is lowest (0.27) at +1.35 eV.", "The remaining notes are on the crystal's structure and ground state.", "The crystal's relaxation began in space group Ibam with 20 atoms in the primitive cell, and didn't keep that symmetry.", "The magnetic order is undecided, since an order that lay near or below parallel spins in rougher runs has no final run on this structure."]}, "run_times": {"this_property": ["Our DFT code, r²SCAN single point with density of states (40 atoms, 100 k-points, 567-point k-mesh for the density of states, spin-polarised): 17 min on 16 vCPUs (AMD EPYC)."]}}